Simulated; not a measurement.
{"material": "Nb(110) on LiTaO₃(10−10) (lithium niobate structure)", "family": "metal films on oxides and halides", "design": {"metal": "Nb(110)", "substrate": "LiTaO3(10-10)"}, "interface": "Nb(110) on LiTaO₃(10−10) (lithium niobate structure)", "metal_structure": "bcc", "model": "A clean film on a clean face, at 0 K. It is strained to a common cell with at least six of its atoms to a layer, and never to a smaller one or a multiple of that, even where the two lattices match, so it usually meets the face at many different sites. The work of adhesion is the work to part them, or twice the metal's surface energy if that is less. The contact angle follows from it by the Young–Dupré equation.", "method": "r²SCAN+rVV10 with PAW at 450 eV, in the DFT code. The learned potential PET-MAD searched for the face's reconstruction and the film's placing, and DFT relaxed the lowest that it found, with the ceramic's lower half held and the film's outer layers rigid. There is no dipole correction. Each material's crystal and surface energy, and an insulator's band edges, were calculated once beforehand, and aren't among this design's timed runs.", "check_against_measurements": {"summary": "The work of adhesion was compared with published wetting, mostly read at second hand (Harding 1970, Ogino 1973, Li 1992, Gladkikh 2015, and others). Nearly all is of liquid drops, whose works were divided by 0.78, the median ratio of the liquids' measured tensions to the calculated surface energies. On 46 pairs, changes were 0.73 J/m² off, against 0.84 for predicting none, but changes of substrate alone were no better than predicting none, and Fe, Co and Ni on silica came out about 1 J/m² too low. So the least change is supported only for a change of metal. A single contact angle, fitted to all pairs, does better, at 0.60. Pairs that reacted in the laboratory were left out, though some are allowed here, such as Ti on MgO. The angle was not scored, and the height and the barrier are unchecked. Three pairs that were found later, on Y₂O₃ and BaTiO₃, were missed by 0.4 to 0.6 J/m², and leave those figures nearly as they are. Only 16 of the listed crystals were compared, so the rest are unchecked, as are films of Sb, Bi and compounds.", "properties": {"work of adhesion": {"bar": "missed, with an error in a change of 0.73 J/m² where at most 0.45 was allowed, and 73% of signs right where 80% were needed", "least_change_taken_as_resolved": "0.8 J/m²"}}, "failed": {"a work of adhesion's change between two substrates": "an error in a change of 0.68 J/m², against a bar of 0.45 and 0.60 for predicting no change"}}, "warnings": ["A barrier below about 1 eV may be no barrier at all, since r²SCAN's Fermi level stops near its own conduction edge, which lies up to 0.8 eV below HSE06's.", "There is no Hubbard U, and no spin unless the metal is a magnet, so electrons that pass to the oxide's cations are poorly described."], "work_of_adhesion_J_per_m2": 2.07, "work_to_part_J_per_m2": 2.07, "work_to_part_before_sides_relax_J_per_m2": 4.12, "work_to_part_by_PET_MAD_J_per_m2": 1.61, "contact_angle_degrees": 100, "metal_surface_energy_J_per_m2": 2.48, "ceramic_surface_energy_mean_of_both_faces_J_per_m2": 1.66, "first_layer_above_highest_ceramic_atom_angstrom": 1.43, "first_layer_to_nearest_ceramic_atom": {"Nb–O": {"least_angstrom": 2.04, "mean_angstrom": 2.3}, "Nb–Li": {"least_angstrom": 2.69, "mean_angstrom": 3.28}, "Nb–Ta": {"least_angstrom": 2.63, "mean_angstrom": 3.15}}, "in_the_top_angstrom_of_a_cell_of_the_bare_face": "4 O and 2 Li", "area_angstrom2": 140.8, "film_principal_strains": [0.0349, -0.0156], "angle_as_laid_between_film_shortest_in_plane_bond_and_face_shortest_repeat_degrees": 15.1, "k_mesh": [3, 2, 1], "electron_barrier_with_HSE06_edges_eV": 0.83, "ceramic_HSE06_gap_on_its_mesh_eV": 5.48, "barrier_range_over_the_middle_atoms_eV": 1.13, "barrier_definition": "The bulk's HSE06 conduction edge, lined up on the electrostatic potential at the slab's middle atoms, less the slab's r²SCAN+rVV10 Fermi level. The range is the span of those atoms' line-ups. That span is between single sites of a thin, relaxed slab, and isn't the mean's error. In 173 test designs the innermost atoms alone moved the mean by at most about 0.25 eV.", "bulk_HSE06_and_r2SCAN_edges_seconds_on_16_CPUs": 25, "crystals": ["LiTaO₃ is indexed in R3c, with a = 5.116 Å, c = 13.763 Å, as DFT relaxed it. It started from the Crystallography Open Database's entry 2101846, which PET-MAD relaxed first."], "structure_relaxed_by_PET_MAD": {"cell_angstrom": [[-3.565, 9.59, 0.0], [-12.901, -4.795, 0.0], [0.0, 0.0, 28.485]], "elements": ["O", "O", "O", "O", "O", "O", "O", "O", "Li", "Li", "Li", "Li", "Ta", "Ta", "Ta", "Ta", "O", "O", "O", "O", "O", "O", "O", "O", "O", "O", "O", "O", "Li", "Li", "Li", "Li", "Ta", "Ta", "Ta", "Ta", "O", "O", "O", "O", "O", "O", "O", "O", "O", "O", "O", "O", "Li", "Li", "Li", "Li", "Ta", "Ta", "Ta", "Ta", "O", "O", "O", "O", "O", "O", "O", "O", "O", "O", "O", "O", "Li", "Li", "Li", "Li", "Ta", "Ta", "Ta", "Ta", "O", "O", "O", "O", "O", "O", "O", "O", "O", "O", "O", "O", "Li", "Li", "Li", "Li", "Ta", "Ta", "Ta", "Ta", "O", "O", "O", "O", "O", "O", "O", "O", "O", "O", "O", "O", "Li", "Li", "Li", "Li", "Ta", "Ta", "Ta", "Ta", "O", "O", "O", "O", "Nb", "Nb", "Nb", "Nb", "Nb", "Nb", "Nb", "Nb", "Nb", "Nb", "Nb", "Nb", "Nb", "Nb", "Nb", "Nb", "Nb", "Nb", "Nb", "Nb", "Nb", "Nb", "Nb", "Nb", "Nb", "Nb", "Nb", "Nb", "Nb", "Nb", "Nb", "Nb", "Nb", "Nb", "Nb", "Nb", "Nb", "Nb", "Nb", "Nb", "Nb", "Nb", "Nb", "Nb", "Nb", "Nb", "Nb", "Nb", "Nb", "Nb", "Nb", "Nb", "Nb", "Nb", "Nb", "Nb", "Nb", "Nb", "Nb", "Nb", "Nb", "Nb", "Nb", "Nb", "Nb", "Nb", "Nb", "Nb", "Nb", "Nb", "Nb", "Nb"], "positions_angstrom": [[-14.288, -0.324, 5.5], [-16.07, 4.471, 5.5], [-6.363, -1.895, 5.5], [-8.145, 2.9, 5.5], [-5.072, 1.772, 6.428], [-6.854, 6.567, 6.428], [-10.917, -2.257, 6.429], [-12.699, 2.538, 6.429], [-4.537, -1.643, 6.149], [-6.32, 3.152, 6.149], [-14.524, 5.474, 6.149], [-12.741, 0.679, 6.149], [-10.691, 6.73, 6.781], [-8.908, 1.935, 6.781], [-0.813, -0.092, 6.781], [-2.596, 4.704, 6.781], [-9.426, 0.166, 6.499], [-11.209, 4.961, 6.499], [-2.361, 0.91, 6.499], [-4.143, 5.705, 6.499], [-8.408, -1.944, 7.792], [-10.19, 2.851, 7.792], [-2.968, 3.173, 7.793], [-4.751, 7.968, 7.793], [-12.737, -3.861, 8.012], [-14.519, 0.934, 8.012], [-7.499, 1.798, 8.012], [-9.281, 6.593, 8.012], [-1.18, 2.362, 8.211], [-2.962, 7.157, 8.211], [-7.583, -0.162, 8.21], [-9.366, 4.633, 8.21], [-3.961, 1.321, 7.727], [-5.744, 6.116, 7.727], [-10.369, -1.19, 7.727], [-12.152, 3.605, 7.727], [-4.291, -0.567, 7.999], [-6.073, 4.228, 7.999], [-11.852, 0.025, 8.0], [-13.634, 4.82, 8.0], [-5.011, 1.967, 9.244], [-6.793, 6.762, 9.244], [-10.742, -2.364, 9.244], [-12.524, 2.431, 9.244], [-9.138, 0.026, 9.415], [-10.92, 4.821, 9.415], [-2.234, 1.204, 9.415], [-4.017, 5.999, 9.415], [-8.635, -3.21, 9.463], [-10.417, 1.586, 9.463], [-2.185, -0.812, 9.463], [-3.967, 3.983, 9.463], [-11.43, -4.249, 9.463], [-13.212, 0.546, 9.463], [-4.98, -1.851, 9.463], [-6.762, 2.944, 9.463], [-13.529, -1.327, 9.662], [-15.312, 3.468, 9.662], [-6.443, -0.639, 9.662], [-8.226, 4.156, 9.662], [-12.712, -3.646, 10.793], [-14.48, 1.106, 10.796], [-7.321, 1.711, 10.834], [-9.118, 6.477, 10.793], [-3.976, -0.809, 10.837], [-5.774, 4.009, 10.923], [-11.801, 0.388, 10.959], [-13.57, 5.223, 10.874], [-4.916, 0.901, 10.839], [-7.079, 5.581, 10.897], [-11.644, -1.6, 10.737], [-12.642, 3.478, 10.841], [-8.012, -0.176, 10.878], [-9.799, 4.535, 10.918], [-1.617, 2.079, 10.915], [-3.307, 6.937, 10.833], [-8.381, -2.073, 11.166], [-10.234, 2.675, 11.298], [-3.114, 3.312, 11.271], [-4.887, 8.035, 11.121], [-9.26, 0.43, 12.292], [-11.141, 5.218, 12.133], [-2.149, 0.774, 12.205], [-3.829, 5.642, 12.29], [-13.8, -1.57, 12.584], [-15.455, 3.192, 12.516], [-6.671, -0.438, 12.496], [-8.398, 4.3, 12.355], [-3.818, 9.519, 12.56], [-1.908, 4.787, 12.325], [-6.554, -2.378, 12.276], [-8.396, 2.393, 12.369], [-6.378, 8.368, 12.398], [-4.674, 3.901, 12.492], [-9.248, -3.327, 12.414], [-11.074, 1.203, 12.567], [-4.783, 1.928, 12.646], [-6.917, 6.552, 12.632], [-10.91, -2.292, 12.46], [-12.482, 2.569, 12.624], [-4.159, -0.58, 13.691], [-6.069, 4.102, 13.892], [-11.677, -0.04, 13.929], [-13.202, 4.906, 13.864], [-8.567, -2.281, 13.91], [-10.388, 2.229, 14.377], [-3.501, 3.726, 14.353], [-5.067, 8.246, 13.824], [-8.239, -0.461, 13.659], [-11.06, 4.005, 13.558], [-2.803, 1.975, 13.51], [-3.794, 6.928, 13.604], [-12.361, -2.06, 13.69], [-14.023, 3.125, 13.742], [-5.695, 0.677, 13.783], [-7.781, 5.285, 13.966], [-12.794, -3.837, 14.186], [-14.006, 1.278, 14.532], [-7.492, 1.256, 14.518], [-9.719, 5.285, 14.374], [-21.355, 12.795, 15.791], [-21.127, 9.839, 15.758], [-20.556, 7.044, 15.966], [-20.426, 4.187, 15.816], [-23.722, 10.959, 16.435], [-23.367, 7.824, 15.741], [-23.095, 4.816, 16.281], [-22.833, 1.861, 15.956], [-26.152, 8.561, 15.917], [-25.714, 5.777, 15.887], [-25.493, 2.762, 15.856], [-29.091, 9.317, 16.049], [-28.62, 6.442, 15.721], [-28.164, 3.73, 16.073], [-28.076, 0.638, 15.977], [-31.589, 7.182, 16.121], [-18.21, 9.16, 15.768], [-17.738, 6.222, 16.042], [-16.438, 4.346, 18.287], [-19.737, 10.929, 18.287], [-19.422, 8.079, 18.214], [-19.144, 5.164, 18.292], [-22.417, 11.851, 18.391], [-22.173, 8.876, 18.236], [-21.876, 5.994, 18.344], [-21.654, 3.038, 18.388], [-24.968, 9.619, 18.363], [-24.665, 6.762, 18.275], [-24.4, 3.798, 18.359], [-27.674, 10.448, 18.269], [-27.417, 7.523, 18.244], [-27.108, 4.68, 18.291], [-26.838, 1.689, 18.312], [-30.168, 8.308, 18.302], [-29.884, 5.396, 18.242], [-29.577, 2.496, 18.288], [-21.224, 12.875, 20.655], [-20.95, 9.944, 20.655], [-20.677, 7.014, 20.655], [-20.403, 4.084, 20.655], [-23.695, 10.744, 20.655], [-23.421, 7.813, 20.655], [-23.148, 4.883, 20.655], [-22.874, 1.953, 20.655], [-26.165, 8.613, 20.655], [-25.892, 5.682, 20.655], [-25.618, 2.752, 20.655], [-28.91, 9.412, 20.655], [-28.636, 6.481, 20.655], [-28.363, 3.551, 20.655], [-28.089, 0.621, 20.655], [-31.38, 7.281, 20.655], [-18.206, 9.145, 20.655], [-17.933, 6.215, 20.655], [-16.424, 4.35, 22.985], [-19.715, 11.01, 22.985], [-19.442, 8.08, 22.985], [-19.168, 5.149, 22.985], [-22.459, 11.809, 22.985], [-22.186, 8.879, 22.985], [-21.912, 5.949, 22.985], [-21.639, 3.018, 22.985], [-24.93, 9.678, 22.985], [-24.656, 6.748, 22.985], [-24.383, 3.818, 22.985], [-27.674, 10.477, 22.985], [-27.401, 7.547, 22.985], [-27.127, 4.617, 22.985], [-26.854, 1.686, 22.985], [-30.145, 8.346, 22.985], [-29.872, 5.416, 22.985], [-29.598, 2.486, 22.985]]}, "structure_relaxed_by_DFT": {"cell_angstrom": [[-3.565, 9.59, 0.0], [-12.901, -4.795, 0.0], [0.0, 0.0, 28.485]], "elements": ["O", "O", "O", "O", "O", "O", "O", "O", "Li", "Li", "Li", "Li", "Ta", "Ta", "Ta", "Ta", "O", "O", "O", "O", "O", "O", "O", "O", "O", "O", "O", "O", "Li", "Li", "Li", "Li", "Ta", "Ta", "Ta", "Ta", "O", "O", "O", "O", "O", "O", "O", "O", "O", "O", "O", "O", "Li", "Li", "Li", "Li", "Ta", "Ta", "Ta", "Ta", "O", "O", "O", "O", "O", "O", "O", "O", "O", "O", "O", "O", "Li", "Li", "Li", "Li", "Ta", "Ta", "Ta", "Ta", "O", "O", "O", "O", "O", "O", "O", "O", "O", "O", "O", "O", "Li", "Li", "Li", "Li", "Ta", "Ta", "Ta", "Ta", "O", "O", "O", "O", "O", "O", "O", "O", "O", "O", "O", "O", "Li", "Li", "Li", "Li", "Ta", "Ta", "Ta", "Ta", "O", "O", "O", "O", "Nb", "Nb", "Nb", "Nb", "Nb", "Nb", "Nb", "Nb", "Nb", "Nb", "Nb", "Nb", "Nb", "Nb", "Nb", "Nb", "Nb", "Nb", "Nb", "Nb", "Nb", "Nb", "Nb", "Nb", "Nb", "Nb", "Nb", "Nb", "Nb", "Nb", "Nb", "Nb", "Nb", "Nb", "Nb", "Nb", "Nb", "Nb", "Nb", "Nb", "Nb", "Nb", "Nb", "Nb", "Nb", "Nb", "Nb", "Nb", "Nb", "Nb", "Nb", "Nb", "Nb", "Nb", "Nb", "Nb", "Nb", "Nb", "Nb", "Nb", "Nb", "Nb", "Nb", "Nb", "Nb", "Nb", "Nb", "Nb", "Nb", "Nb", "Nb", "Nb"], "positions_angstrom": [[-14.288, -0.324, 5.5], [-16.07, 4.471, 5.5], [-6.363, -1.895, 5.5], [-8.145, 2.9, 5.5], [-5.072, 1.772, 6.428], [-6.854, 6.567, 6.428], [-10.917, -2.257, 6.429], [-12.699, 2.538, 6.429], [-4.537, -1.643, 6.149], [-6.32, 3.152, 6.149], [-14.524, 5.474, 6.149], [-12.741, 0.679, 6.149], [-10.691, 6.73, 6.781], [-8.908, 1.935, 6.781], [-0.813, -0.092, 6.781], [-2.596, 4.704, 6.781], [-9.426, 0.166, 6.499], [-11.209, 4.961, 6.499], [-2.361, 0.91, 6.499], [-4.143, 5.705, 6.499], [-8.408, -1.944, 7.792], [-10.19, 2.851, 7.792], [-2.968, 3.173, 7.793], [-4.751, 7.968, 7.793], [-12.737, -3.861, 8.012], [-14.519, 0.934, 8.012], [-7.499, 1.798, 8.012], [-9.281, 6.593, 8.012], [-1.18, 2.362, 8.211], [-2.962, 7.157, 8.211], [-7.583, -0.162, 8.21], [-9.366, 4.633, 8.21], [-3.961, 1.321, 7.727], [-5.744, 6.116, 7.727], [-10.369, -1.19, 7.727], [-12.152, 3.605, 7.727], [-4.291, -0.567, 7.999], [-6.073, 4.228, 7.999], [-11.852, 0.025, 8.0], [-13.634, 4.82, 8.0], [-5.011, 1.967, 9.244], [-6.793, 6.762, 9.244], [-10.742, -2.364, 9.244], [-12.524, 2.431, 9.244], [-9.138, 0.026, 9.415], [-10.92, 4.821, 9.415], [-2.234, 1.204, 9.415], [-4.017, 5.999, 9.415], [-8.635, -3.21, 9.463], [-10.417, 1.586, 9.463], [-2.185, -0.812, 9.463], [-3.967, 3.983, 9.463], [-11.43, -4.249, 9.463], [-13.212, 0.546, 9.463], [-4.98, -1.851, 9.463], [-6.762, 2.944, 9.463], [-13.529, -1.327, 9.662], [-15.312, 3.468, 9.662], [-6.443, -0.639, 9.662], [-8.226, 4.156, 9.662], [-12.702, -3.625, 10.78], [-14.482, 1.106, 10.784], [-7.333, 1.721, 10.815], [-9.134, 6.481, 10.789], [-3.968, -0.812, 10.8], [-5.778, 4.024, 10.863], [-11.807, 0.375, 10.918], [-13.567, 5.223, 10.841], [-4.985, 0.851, 10.836], [-7.066, 5.561, 10.88], [-11.645, -1.598, 10.718], [-12.562, 3.522, 10.846], [-8.0, -0.183, 10.894], [-9.805, 4.513, 10.93], [-1.645, 2.091, 10.923], [-3.328, 6.943, 10.847], [-8.364, -2.087, 11.12], [-10.26, 2.656, 11.221], [-3.106, 3.334, 11.207], [-4.885, 8.058, 11.079], [-9.26, 0.41, 12.276], [-11.189, 5.153, 12.12], [-2.164, 0.787, 12.197], [-3.866, 5.635, 12.254], [-13.852, -1.572, 12.596], [-15.472, 3.178, 12.498], [-6.654, -0.394, 12.433], [-8.441, 4.268, 12.335], [-3.841, 9.495, 12.591], [-1.945, 4.788, 12.317], [-6.537, -2.333, 12.357], [-8.313, 2.356, 12.562], [-6.382, 8.355, 12.404], [-4.708, 3.875, 12.501], [-9.248, -3.29, 12.412], [-11.056, 1.204, 12.548], [-4.783, 1.926, 12.527], [-6.893, 6.534, 12.592], [-10.879, -2.248, 12.403], [-12.44, 2.598, 12.618], [-4.174, -0.613, 13.64], [-6.172, 4.045, 13.762], [-11.669, -0.045, 13.892], [-13.366, 4.983, 13.856], [-8.43, -2.312, 13.847], [-10.296, 2.192, 14.233], [-3.534, 3.773, 14.264], [-5.039, 8.271, 13.778], [-8.168, -0.449, 13.615], [-11.024, 3.914, 13.509], [-2.617, 2.157, 13.496], [-3.807, 6.92, 13.571], [-12.348, -2.058, 13.65], [-14.011, 3.14, 13.713], [-5.62, 0.724, 13.792], [-7.822, 5.298, 13.933], [-12.836, -3.808, 14.15], [-13.967, 1.28, 14.489], [-7.486, 1.307, 14.41], [-9.753, 5.302, 14.342], [-21.317, 12.814, 15.789], [-20.94, 9.887, 15.824], [-20.517, 7.009, 15.926], [-20.431, 4.118, 15.795], [-23.614, 10.867, 16.354], [-23.334, 7.819, 15.682], [-23.098, 4.832, 16.21], [-22.768, 1.888, 15.913], [-26.145, 8.553, 15.887], [-25.715, 5.762, 15.797], [-25.437, 2.78, 15.836], [-29.012, 9.312, 16.012], [-28.61, 6.436, 15.711], [-28.102, 3.715, 16.037], [-27.983, 0.662, 15.882], [-31.565, 7.189, 16.086], [-18.164, 9.159, 15.752], [-17.735, 6.259, 16.006], [-16.388, 4.364, 18.182], [-19.714, 10.951, 18.236], [-19.367, 8.062, 18.148], [-19.125, 5.152, 18.204], [-22.384, 11.826, 18.315], [-22.134, 8.845, 18.185], [-21.829, 5.96, 18.245], [-21.615, 3.008, 18.295], [-24.932, 9.609, 18.263], [-24.606, 6.759, 18.198], [-24.351, 3.802, 18.261], [-27.625, 10.438, 18.176], [-27.378, 7.501, 18.175], [-27.039, 4.643, 18.236], [-26.796, 1.67, 18.209], [-30.107, 8.304, 18.212], [-29.829, 5.386, 18.174], [-29.537, 2.504, 18.192], [-21.186, 12.856, 20.51], [-20.913, 9.925, 20.51], [-20.64, 6.995, 20.51], [-20.366, 4.064, 20.51], [-23.657, 10.724, 20.51], [-23.384, 7.794, 20.51], [-23.11, 4.864, 20.51], [-22.837, 1.933, 20.51], [-26.128, 8.593, 20.51], [-25.855, 5.663, 20.51], [-25.581, 2.733, 20.51], [-28.872, 9.392, 20.51], [-28.599, 6.462, 20.51], [-28.325, 3.532, 20.51], [-28.052, 0.601, 20.51], [-31.343, 7.261, 20.51], [-18.169, 9.126, 20.51], [-17.895, 6.196, 20.51], [-16.386, 4.331, 22.841], [-19.678, 10.991, 22.841], [-19.404, 8.06, 22.841], [-19.131, 5.13, 22.841], [-22.422, 11.79, 22.841], [-22.148, 8.86, 22.841], [-21.875, 5.929, 22.841], [-21.602, 2.999, 22.841], [-24.893, 9.659, 22.841], [-24.619, 6.728, 22.841], [-24.346, 3.798, 22.841], [-27.637, 10.458, 22.841], [-27.363, 7.528, 22.841], [-27.09, 4.597, 22.841], [-26.816, 1.667, 22.841], [-30.108, 8.327, 22.841], [-29.834, 5.396, 22.841], [-29.561, 2.466, 22.841]]}, "run_times": ["search of a film's placings with PET-MAD (192 atoms): 356 s on 16 vCPUs (AMD EPYC).", "r²SCAN+rVV10 relaxation of a slab, 5 runs (72 to 192 atoms): 91 to 2,429 s each on 16 vCPUs (AMD EPYC, Intel Xeon).", "r²SCAN+rVV10 levels of a slab (192 atoms): 159 s on 16 vCPUs (AMD EPYC)."]}